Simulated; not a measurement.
{"series": "On bare bixbyite Sc₂O₃(111), one Sc atom takes one CF₃COO after another", "what_changes": "their number", "about": "These values are gathered from the members' own records, and the series may have further members that aren't given here. A pair of members is compared in the methods that have both. The methods disagree on it if two put it in opposite orders, each by more than any stated margin, and it's otherwise too close to tell if one is within that margin. Signs are counted likewise. A percentage is null where the mean size is within the margin. Agreement between methods doesn't show that they're right.", "quantities": [{"quantity": "the energy to take up the last ligand from its acid, in eV", "methods_and_checks": ["A model of a step in thermal atomic layer etching. Materials and reagents are varied systematically, so this pair needn't be a known or workable etch. Each value is the energy of its equation's right side less the left, so a large positive one is a very unfavourable step. What isn't in square brackets is a gas. Each gas is the one written molecule, though some would condense or form dimers, as those of Al and Ga do strongly. Plane-wave PAW DFT, with no zero-point terms. Learned potentials proposed the structures, r²SCAN+rVV10 converged them, and any other method is a single point on those. RPBE has no dispersion term, so can put a state that dispersion binds, as it does a large adsorbed molecule, far too high. This sort missed our check against whether acetylacetone etches oxide powders continuously, a little or not at all, which tests only an order. Over 9 cases, the energy of an atom's whole removal from one flat face in r²SCAN+rVV10 put 7 of 20 like pairs (35%) in the measured order, where the mark was 75% and chance gives 50%. So these energies alone don't tell which oxides an acid etches. No other acid was tested. Split afterwards, 4 of 6 pairs of one valence were right, but only 3 of the other 14. The likely reason is that these energies lack the entropy of the gas that is used up, and so favour a metal that takes more ligands. With two or more ligands on the atom, one search alone can miss a far lower form. "], "members": [{"member": "1", "note": "[surface] + CF₃COOH → [Sc with 1 CF₃COO, 1 H]. By a learned potential, the surface with 1 CF₃COO on its Sc atom and 1 H on its O atoms is metastable by about 0.6 eV.", "r²SCAN+rVV10": -2.63, "HSE06-D3(BJ)": -2.67, "rev-vdW-DF2": -2.3, "RPBE": -1.53, "ωB97M-V": -2.74}, {"member": "2", "note": "[Sc with 1 CF₃COO, 1 H] + CF₃COOH → [Sc with 2 CF₃COO, 2 H]. With 2 CF₃COO, 1 of the surface's own O has changed site. That state's energy includes this, on which the methods can differ much. By a learned potential, the surface with 2 CF₃COO on its Sc atom and 2 H on its O atoms is metastable by about 0.8 eV.", "r²SCAN+rVV10": -2.05, "HSE06-D3(BJ)": -1.96, "rev-vdW-DF2": -1.77, "RPBE": -0.97, "ωB97M-V": -2.08}, {"member": "3", "note": "[Sc with 2 CF₃COO, 2 H] + CF₃COOH → [Sc with 3 CF₃COO, 3 H]. With 2 CF₃COO, 1 of the surface's own O has changed site. That state's energy includes this, on which the methods can differ much. With 3 CF₃COO, 2 of the surface's own O have changed site. That state's energy includes this, on which the methods can differ much. By a learned potential, the surface with 2 CF₃COO on its Sc atom and 2 H on its O atoms is metastable by about 0.8 eV.", "r²SCAN+rVV10": -1.96, "HSE06-D3(BJ)": -1.66, "rev-vdW-DF2": -1.56, "RPBE": -0.19, "ωB97M-V": -1.94}], "agreement": {"margin": 0.03, "all methods but RPBE": {"on_each_member's_sign": {"agree": 3, "disagree": 0}, "on_each_pair's_order": {"agree": 3, "disagree": 0}}, "all methods": {"on_each_member's_sign": {"agree": 3, "disagree": 0}, "on_each_pair's_order": {"agree": 3, "disagree": 0}}, "HSE06-D3(BJ) against r²SCAN+rVV10": {"on_each_member's_sign": {"agree": 3, "disagree": 0}, "on_each_pair's_order": {"agree": 3, "disagree": 0}, "mean_difference": 0.117, "mean_absolute_difference_as_percent_of_the_mean_size": 6.5, "mean_absolute_difference_in_changes_between_members_as_percent_of_their_mean_size": 50.7}, "rev-vdW-DF2 against r²SCAN+rVV10": {"on_each_member's_sign": {"agree": 3, "disagree": 0}, "on_each_pair's_order": {"agree": 3, "disagree": 0}, "mean_difference": 0.337, "mean_absolute_difference_as_percent_of_the_mean_size": 15.2, "mean_absolute_difference_in_changes_between_members_as_percent_of_their_mean_size": 17.9}, "ωB97M-V against r²SCAN+rVV10": {"on_each_member's_sign": {"agree": 3, "disagree": 0}, "on_each_pair's_order": {"agree": 3, "disagree": 0}, "mean_difference": -0.04, "mean_absolute_difference_as_percent_of_the_mean_size": 2.4, "mean_absolute_difference_in_changes_between_members_as_percent_of_their_mean_size": 19.4}, "RPBE against r²SCAN+rVV10": {"on_each_member's_sign": {"agree": 3, "disagree": 0}, "on_each_pair's_order": {"agree": 3, "disagree": 0}, "mean_difference": 1.32, "mean_absolute_difference_as_percent_of_the_mean_size": 59.5, "mean_absolute_difference_in_changes_between_members_as_percent_of_their_mean_size": 103.0}}}]}